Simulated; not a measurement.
{"formula": "Pb2(VO)3(SeO3)5", "space_group": "Pnma", "property": "the band gap in LAK, TASK, mTASK or HLE17, semilocal stand-ins for a hybrid", "method": {"name": "a meta-GGA made for gaps, starting from the crystal as relaxed in r²SCAN+U (U = 1 eV on V)", "program": "VASP 6.6.1", "settings": {"functional": "mTASK"}, "run_in": "mTASK", "in_general": "Each meta-GGA is self-consistent on the ground state's structure and magnetic order, without spin–orbit coupling. Against measured gaps, our mean signed errors for s–p semiconductors and for insulators over 4.5 eV were: TASK +0.1 and −0.5 eV, mTASK +0.4 and +0.5, LAK −0.2 and −2.4, HLE17 −0.3 and −1.7, and r²SCAN −0.6 and −2.5. All were low for oxides with empty d shells, and TASK averaged −0.7 in oxides and fluorides. VASP gives the levels, and our own scripts find the band edges. Any check in GPAW calls Libxc through a wrapper of our own for LAK and HLE17, and makes some of its PAW files afresh.", "caveats": ["With Tl, Pb or Bi, mTASK's gaps lay 1.0 eV over the measured ones on average in our six tests, partly for want of spin–orbit coupling."]}, "notes": ["With Tl, Pb or Bi, mTASK's gaps lay 1.0 eV over the measured ones on average in our six tests, partly for want of spin–orbit coupling."], "values": {"band_gap_in_mTASK_in_eV": 2.42, "excess_of_the_least_direct_gap_over_the_band_gap_in_mTASK_in_eV": 0}, "structure": {"cell": {"a": 17.003, "b": 10.741, "c": 9.064}, "sites": [["Pb", "4c", 0.1908, 0.25, 0.1215], ["Pb", "4c", 0.2824, 0.25, 0.6416], ["V", "4c", 0.4776, 0.25, 0.5206], ["V", "8d", 0.1575, 0.5068, 0.4697], ["Se", "4c", 0.0616, 0.25, 0.601], ["Se", "8d", 0.0462, 0.0195, 0.1831], ["Se", "8d", 0.1862, 0.5205, 0.824], ["O", "4c", 0.04, 0.25, 0.7796], ["O", "4c", 0.4292, 0.25, 0.3681], ["O", "8d", 0.0573, 0.1159, 0.0324], ["O", "8d", 0.085, 0.6012, 0.4588], ["O", "8d", 0.0901, 0.6127, 0.1169], ["O", "8d", 0.1211, 0.0855, 0.2825], ["O", "8d", 0.1298, 0.1299, 0.603], ["O", "8d", 0.215, 0.5656, 0.649], ["O", "8d", 0.2423, 0.6227, 0.919], ["O", "8d", 0.2492, 0.6014, 0.3612]], "relaxed_in": "r²SCAN+U (U = 1 eV on V)", "starting_structure": "a measured one from the Crystallography Open Database"}, "notes_on_the_results": {"notes": ["Band gap in mTASK, by VASP, on the structure and in the magnetic order that r²SCAN+U gave: 2.42 eV, direct, at Γ. It has no U, but was started by a run in r²SCAN with one, in the ground state's filling of the d orbitals, and kept that filling.", "Band gap in r²SCAN+U itself, by our DFT code in the ground state: 2.36 eV, direct, at Γ.", "Moments within atomic spheres in mTASK: V 0.82 μB (r²SCAN+U has 0.72), O 0.00 to 0.22 μB (r²SCAN+U has 0.00 to 0.13)."]}, "run_times": {"this_calculation": ["VASP, mTASK ground state and band-edge search, including its r²SCAN+U start (112 atoms, 8 k-points, spin-polarised): 9.8 h on 60 vCPUs (AMD EPYC)."]}}